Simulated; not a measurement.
{"formula": "Ca2Mg3Ga2", "space_group": "C2/m", "property": "relaxed structure and formation energy", "method": {"name": "r²SCAN", "program": "dft", "known_error": "On alloys and other crystals with few anions or none in our tests, it missed measured formation enthalpies by 0.05 eV per atom and volumes by 1.5% on average. Its competing phases and elements may have used any of our builds. Put on one zero, their energies agreed within 0.13 meV per atom in nine of ten, but about one magnetic run in fifty ended in another state."}, "notes": ["A learned potential took the relaxation's first steps, and DFT finished it. No distortion of lower symmetry was looked for, except any that an order of spins or orbitals brings, so the crystal may be unstable against one.", "The hull is built from a list of measured and predicted phases of these elements, in the same method. Most of those were relaxed by a learned potential and then loosely by DFT, which in a few left the potential's cell as it was.", "The states at the Fermi level are averaged over about 0.1 eV.", "A label such as Mg1 counts that element's sites, in the structure's order.", "The formation energy is relative to fcc Ca, hcp Mg and α-Ga.", "Our list of phases has no other structure of this formula, so none was compared."], "values": {"formation_energy_eV_per_atom": -0.304, "energy_above_hull_meV_per_atom": 37, "cohesive_energy_eV_per_atom": 2.44, "band_gap_eV": 0.0, "states_at_fermi_level_per_eV_per_atom": 0.51, "unenhanced_sommerfeld_coefficient_mJ_per_K2_per_mol_of_atoms": 1.21, "density_g_per_cm3": 2.84, "volume_Å3_per_atom": 24.47, "magnetic_order": "none", "dimensions_of_bonding": 3, "is_polar": false, "nearest_neighbours_Å": {"Mg–Ga": 2.83, "Ca–Ga": 3.17}, "neighbours": {"Ca": "4 Ga (2 at 3.17, 1 at 3.23 and 1 at 3.24 Å), 8 Mg at 3.45 to 3.54 Å and 2 Ca at 3.89 Å", "Mg1": "4 Ga at 2.83 Å, 2 Mg at 3.02 Å and 6 Ca (4 at 3.53 and 2 at 3.54 Å) [icosahedron]", "Mg2": "3 Ga (1 at 2.85 and 2 at 2.90 Å), 4 Mg (1 at 3.02, 2 at 3.30 and 1 at 3.37 Å) and 5 Ca (2 at 3.45, 1 at 3.51 and 2 at 3.54 Å) [distorted cuboctahedron]", "Ga": "5 Mg (2 at 2.83, 1 at 2.85 and 2 at 2.90 Å) and 4 Ca (2 at 3.17, 1 at 3.23 and 1 at 3.24 Å)"}, "shortest_distances_of_other_pairs_Å": {"Ga–Ga": 3.45}, "lowest_mixture_of_other_formulas": [{"formula": "CaMg2Ga", "space_group": "Cmcm", "share_of_atoms": 0.571, "formation_energy_eV_per_atom": -0.301, "structure_is_from": "Alexandria"}, {"formula": "CaMgGa", "space_group": "P-62m", "share_of_atoms": 0.429, "formation_energy_eV_per_atom": -0.395, "structure_is_from": "Alexandria"}], "energy_above_that_mixture_meV_per_atom": 37}, "structure": {"cell": {"a": 10.921, "b": 4.483, "c": 7.693, "beta": 114.54}, "sites": [["Ca", "4i", 0.3558, 0, 0.2175], ["Mg", "2a", 0, 0, 0], ["Mg", "4i", 0.1282, 0, 0.4322], ["Ga", "4i", 0.3523, 0, 0.7948]], "relaxed_in": "r²SCAN", "before_relaxation": {"source": "a calculated one from the Alexandria database", "space_group": "C2/m", "cell": {"a": 10.918, "b": 4.519, "c": 7.707, "beta": 114.27}, "sites": [["Ca", "4i", 0.3551, 0, 0.2179], ["Mg", "2a", 0, 0, 0], ["Mg", "4i", 0.1254, 0, 0.4331], ["Ga", "4i", 0.3522, 0, 0.7953]]}}, "notes_on_the_results": {"notes": ["The relaxed crystal is itself among the listed phases, one from Alexandria.", "No lower state came from starting with parallel or opposed spins. The relaxation ended with a net 0.11 μB in its cell of 7 atoms, which counts as only a trace, so the final run had no spin."]}, "run_times": {"relaxation_and_ground_state": ["The learned potential PET-MAD, first guess at the structure, which DFT may not use (7 atoms): 9 s on 4 vCPUs (AMD EPYC).", "r²SCAN single point, 8 runs (7 atoms): from 8 s (200 k-points, light settings) to 26 s (200 k-points, spin-polarised, light settings) on 4 vCPUs (AMD EPYC), summing to 2.0 min.", "r²SCAN single point, 5 runs: from 8 s (7 atoms, 525 k-points) to 20 s (14 atoms, 120 k-points, spin-polarised, light settings) on 16 vCPUs (AMD EPYC), summing to 60 s.", "r²SCAN relaxation, 3 runs (7 atoms): from 9 s (525 k-points, 4 steps) to 44 s (240 k-points, spin-polarised, 6 steps) on 16 vCPUs (AMD EPYC), summing to 93 s.", "r²SCAN single point with band energies (7 atoms, 288 k-points, bands at 386 k-points): 14 s on 16 vCPUs (AMD EPYC).", "Together these used 53 vCPU-minutes."]}}